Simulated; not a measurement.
{"formula": "NbV4Ru5", "space_group": "P4/mmm", "property": "plasma frequency and Fermi velocity", "method": {"name": "r²SCAN", "program": "The DFT code and BoltzTraP2 26.3.1", "known_error": "In our tests on 28 metals, its plasma frequencies missed the measured ones by 13% in the median and were mostly too high, most of all in the magnets Fe and FeSn, at 1.7 and 2.6 times the measured."}, "notes": ["BoltzTraP2 interpolated the bands from 3600 irreducible k-points. The sums over the Fermi surface are at 300 K, without spin–orbit coupling. The plasma frequency is Drude's, unscreened. All electrons are taken to have one mean free path λ, which isn't calculated. Correlations that make electrons heavier are left out.", "These are the figures of the magnetic order that is given, and can change much with that order.", "The remaining notes are on the crystal's structure and ground state.", "r²SCAN can give a metal moments that are too large, or that the real one lacks, and can choose the wrong order."], "caution": "The crystal's structure or ground state is in some doubt; see the notes after the results.", "structure": {"cell": {"a": 2.954, "c": 15.935}, "sites": [["Nb", "1a", 0, 0, 0], ["V", "2g", 0, 0, 0.2096], ["V", "2g", 0, 0, 0.404], ["Ru", "1d", 0.5, 0.5, 0.5], ["Ru", "2h", 0.5, 0.5, 0.1258], ["Ru", "2h", 0.5, 0.5, 0.3107]], "relaxed_in": "r²SCAN", "starting_structure": "a calculated one from the Open Quantum Materials Database"}, "values": {"plasma_frequency_eV": 3.92, "rms_fermi_velocity_1e5_m_per_s": 3.12, "resistivity_times_mean_free_path_1e-16_ohm_m2": 11.7, "lowest_plasma_frequency_eV": 1.65, "highest_plasma_frequency_eV": 4.66, "resistivity_times_mean_free_path_along_best_axis_1e-16_ohm_m2": 8.42, "resistivity_times_mean_free_path_along_worst_axis_1e-16_ohm_m2": 54.7}, "ground_state": {"method": "r²SCAN", "program": "dft", "energy_above_hull_meV_per_atom": 23, "magnetic_order": "antiferromagnetic", "kind_of_order_is_decided_in_this_method": false}, "notes_on_the_results": {"notes": ["The plasma frequency is 4.66 eV in the ab plane and 1.65 along c, with a root mean square of 3.92. On their own k-mesh, these sums have 0.84 states per eV and atom at the Fermi level.", "The resistivity times λ is 8.42 × 10⁻¹⁶ Ω m² in the ab plane and 54.7 along c, with a harmonic mean of 11.7.", "The remaining notes are on the crystal's structure and ground state.", "The magnetic order is undecided, since the lowest states are too close to rank with confidence."]}, "run_times": {"this_property": ["r²SCAN single point with band energies, 33 runs (20 atoms, 338 k-points, spin-polarised): from 41 s (bands at 42 k-points) to 1.8 min (bands at 266 k-points) on 16 vCPUs (AMD EPYC), summing to 41 min.", "BoltzTraP2, band interpolation and Boltzmann transport, 5 runs (20 atoms, 50 bands): from 7 s (42 irreducible k-points) to 36 s (1,328 irreducible k-points) on 4 vCPUs (AMD EPYC), summing to 75 s.", "BoltzTraP2, band interpolation and Boltzmann transport (20 atoms, 50 bands, 3,600 irreducible k-points): 96 s on 32 vCPUs (Intel Xeon).", "Together these used 12 vCPU-hours."]}}